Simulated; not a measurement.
{"formula": "NaZnF3", "space_group": "Cmcm", "property": "elastic stiffness", "method": {"name": "r²SCAN, from the stresses under strains of about 1% with the atoms relaxed, at 0 K", "program": "dft", "known_error": "In our tests of r²SCAN on semiconductors and insulators without moments, the bulk modulus was typically 6% from the measured one (167 crystals), and the shear modulus 4%, mostly too high (57)."}, "notes": ["The constants are the independent ones, in Voigt's notation, with x along a and y in the plane of a and b.", "The first three moduli are a polycrystal's, as Hill's means of Reuss's and Voigt's bounds, and they give the sound speeds and the Debye temperature. The hydrostatic bulk modulus is a single crystal's, in the limit of zero pressure. The minimum conductivity is Cahill's estimate of what vibrations alone would carry in the same solid fully disordered, at high temperature, and isn't the crystal's.", "An elastically stable crystal can still have unstable vibrations.", "The remaining notes are on the crystal's structure and ground state.", "The gap of a halide in r²SCAN is typically 25 to 35% too narrow, by our tests."], "values": {"bulk_modulus_GPa": 73.4, "shear_modulus_GPa": 31.8, "young_modulus_GPa": 83.4, "poisson_ratio": 0.31, "elastically_stable": true, "elastic_constants_GPa": {"C11": 156, "C12": 43.3, "C13": 35.7, "C22": 98.0, "C23": 55.5, "C33": 147, "C44": 23.1, "C55": 22.4, "C66": 34.9}, "density_g_per_cm3": 4.28, "hydrostatic_bulk_modulus_GPa": 72.5, "bulk_modulus_bounds_GPa": [72.5, 74.4], "shear_modulus_bounds_GPa": [29.8, 33.8], "universal_anisotropy_index": 0.7, "bulk_over_shear_modulus": 2.31, "young_moduli_along_x_y_z_GPa": [136, 71.0, 114], "linear_compressibilities_along_x_y_z_per_TPa": [3.81, 6.6, 3.39], "longitudinal_sound_speed_km_per_s": 5.2, "transverse_sound_speed_km_per_s": 2.73, "mean_sound_speed_km_per_s": 3.05, "debye_temperature_K": 405, "minimum_lattice_thermal_conductivity_W_per_m_K": 1.2}, "measured": ["Measured: bulk modulus 69.88 GPa (synchrotron X-ray diffraction in a diamond anvil cell)."], "structure": {"cell": {"a": 3.034, "b": 10.03, "c": 7.408}, "sites": [["Na", "4c", 0, 0.2541, 0.25], ["Zn", "4a", 0, 0, 0], ["F", "4c", 0, 0.9229, 0.25], ["F", "8f", 0, 0.3697, 0.5598]], "relaxed_in": "r²SCAN", "starting_structure": "a calculated one from the Materials Cloud three-dimensional crystals database, as copied in the data set Massive Atomic Diversity"}, "ground_state": {"method": "r²SCAN", "program": "dft", "energy_above_hull_meV_per_atom": 13, "magnetic_order": "none"}, "notes_on_the_results": {"notes": ["The remaining notes are on the crystal's structure and ground state.", "The crystal lies 13 meV per atom above another structure of this formula, a measured one (COD 1546378) in space group Pnma."]}, "run_times": {"this_property": ["r²SCAN relaxation in a fixed cell for the elastic constants, 6 runs (10 atoms, 160 k-points, 4 steps): 6 to 10 s each on 16 vCPUs (AMD EPYC), summing to 50 s.", "r²SCAN relaxation in a fixed cell for the elastic constants (10 atoms, 160 k-points, 2 steps): 11 s on 4 vCPUs (AMD EPYC).", "Together these used 14 vCPU-minutes."]}}